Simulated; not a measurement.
{"formula": "LaNiRhGe2", "space_group": "I-4m2", "property": "orbital make-up of the electronic states", "method": {"name": "r²SCAN, with Löwdin's projections of the states", "program": "our DFT code", "known_error": "In our tests on 61 crystals, our DFT code and VASP agreed within 0.05 eV on a centre and 1 point on a share nine times in ten, but another choice of orbitals often changes a share by 10 to 60% of itself, and typically moves a centre by 0.1 eV, or by 0.3 for an early metal's d and 0.7 for a metal's p."}, "notes": ["Our DFT code projects the states on free atoms' orbitals, made orthogonal by Löwdin's method, and our own script averages over energy, so counts and shares are approximate.", "A shell's centre is the mean energy of the middle 80% of its filled states, over all its element's atoms, and its marks are the means around their 10% and 90% points. Its count includes its share of the bonds, so a formally empty shell has one too.", "Energies are from the Fermi level, and states are counted down to −12 eV, or −17 for La 5d, Ge 4s and Ge 4p. A shell may have gaps between its marks, so its centre is a mean and needn't be a level. Weight in a distant band can pull a mark far out, and the centre too.", "Densities of states are of both spins, and are converged to about 5%, except beside narrow peaks and in dips. Those at the Fermi level are averaged over about 0.1 eV, so beside a steep edge they take in its tail.", "The rest of the states lies in shells that aren't named, such as most elements' outer s, or in no orbital, as between the atoms. Most metals' empty p shells aren't projected on, so their neighbours' counts and shares take in part of that weight.", "The d shell of La is wide enough to take in part of the neighbours' states, so its weight in the filled states and at the Fermi level can be too high.", "The f shell of La is empty in the free atom, so its count is mixed in from other states, and its weight in the filled states and at the Fermi level depends much on the projection.", "The remaining notes are on the crystal's structure and ground state.", "r²SCAN can give a metal moments that are too large, or that the real one lacks, and can choose the wrong order."], "caution": "The crystal's structure or ground state is in some doubt; see the notes after the results.", "structure": {"cell": {"a": 4.188, "c": 10.356}, "sites": [["La", "2a", 0, 0, 0], ["Ni", "2c", 0, 0.5, 0.25], ["Rh", "2d", 0, 0.5, 0.75], ["Ge", "4e", 0, 0, 0.3705]], "relaxed_in": "r²SCAN", "starting_structure": "a calculated one from the Alexandria database"}, "values": {"filled_shells": {"La 5d": {"electrons_per_atom": 2.2, "centre_eV": -2.7, "lower_mark_eV": -8.2, "upper_mark_eV": -0.3}, "La 4f": {"electrons_per_atom": 0.2, "centre_eV": -2.04, "lower_mark_eV": -5.5, "upper_mark_eV": -0.3}, "Ni 3d": {"electrons_per_atom": 8.8, "centre_eV": -2.27, "lower_mark_eV": -3.6, "upper_mark_eV": -1.2}, "Rh 4d": {"electrons_per_atom": 8.3, "centre_eV": -2.94, "lower_mark_eV": -4.8, "upper_mark_eV": -1.2}, "Ge 4s": {"electrons_per_atom": 1.4, "centre_eV": -9.18, "lower_mark_eV": -10.3, "upper_mark_eV": -4.9}, "Ge 4p": {"electrons_per_atom": 2.9, "centre_eV": -3.34, "lower_mark_eV": -6.0, "upper_mark_eV": -0.8}}, "states_at_the_fermi_level_per_eV_per_atom": 0.51, "mean_states_per_eV_per_atom_in_ranges_from_the_fermi_level": {"−1.5 to 0 eV": 0.62, "−0.3 to 0 eV": 0.59, "0 to 0.3 eV": 0.61, "0 to 1.5 eV": 0.46}, "shares_at_the_fermi_level_percent": {"La 5d": 26, "Ge 4p": 23, "Rh 4d": 21, "Ni 3d": 19, "La 4f": 3, "Ge 4s": 3, "the rest": 6}, "states_at_the_fermi_level_per_eV_per_atom_of_its_element": {"La 5d": 0.66, "La 4f": 0.075, "Ni 3d": 0.48, "Rh 4d": 0.54, "Ge 4s": 0.037, "Ge 4p": 0.3}}, "ground_state": {"method": "r²SCAN", "program": "our DFT code", "energy_above_hull_meV_per_atom": 74, "magnetic_order": "ferromagnetic"}, "notes_on_the_results": {"notes": ["Within 1.5 eV of the Fermi level the density of states, per eV and atom and averaged over about 0.1 eV, is highest (1.07) at the lower end of that range. Within 1.5 eV of the Fermi level it is lowest (0.21) at +1.35 eV.", "The remaining notes are on the crystal's structure and ground state.", "The crystal lies 74 meV per atom above another structure of this formula, one built by analogy with a form of LaNiRhSn₂, in space group P4/nmm."]}, "run_times": {"this_property": ["Our DFT code, r²SCAN single point with density of states (5 atoms, 9×9×9 k-mesh, 17×17×17 k-mesh for the density of states, spin-polarised): 66 s on 16 vCPUs (Intel Xeon)."]}}